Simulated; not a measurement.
{"step": "CH3NH2* → CH3NH* + H*", "face": "Ni(111)", "about": "Part of a network of reactions for the thermal atomic layer deposition of Ni on itself. The slab was cut from the crystal at rev-vdW-DF2's lattice (a = 3.497 Å), and is 6.1 Å thick, with its lowest 50% of atoms held. It's a magnet in rev-vdW-DF2, with up to 0.7 μB on an atom, and the learned potentials that proposed its structures take no spin. In rev-vdW-DF2's tests of this slab with Cl, CO and an adatom, a finer k-mesh than the energies' moved an energy of adsorption by up to 0.01 eV (0.8%), a wider cell (where the site was the same) by 0.007 eV (0.4%), and more held layers by 0.01 eV (0.6%), where the percentages are of those energies' mean size. r²SCAN+rVV10 makes the clean slab a stronger magnet than rev-vdW-DF2 does (0.81 μB an atom against 0.65), and can stand apart on it: counted from CH₄ and H₂, it puts a C atom 0.48 eV higher, against at most 0.13 on the pure metals without spin.", "method": "Plane-wave PAW DFT in our DFT code. rev-vdW-DF2 made the structures and vibrations, from starts that learned potentials proposed, and r²SCAN+rVV10, optB88-vdW and RPBE are single points on those structures. optB88-vdW is close kin to rev-vdW-DF2, so their agreement shows little, and RPBE has no dispersion, so it binds large fragments too weakly. A star marks what is adsorbed. Each fragment is alone in its cell on a clean face, where a film that grows is crowded and rough. Energies are electronic, with no zero-point energy unless they say so. The slab is Ni64, with its lowest 32 atoms held, in a cell of 0.85 nm² by 22.5 Å, with a dipole correction. Its k-mesh is 2×2 shifted for structures and 3×3 shifted for energies, which are extrapolated from a Gaussian smearing of 0.2 eV. Each energy had a search for lower electronic states. rev-vdW-DF2's also tested for a magnet, and the other methods have spin only where it found one. Wavenumbers are with the slab held still, so by the reduced mass the stretch of a bond to one of its atoms is too low, by up to about half where that atom is much the lighter. Reactants and products are each at their lowest found, and apart, from runs that aren't among those timed here. Free molecules and solids were relaxed in rev-vdW-DF2 too, in cells and meshes of their own, and each method has one cutoff for them and the slab. Atoms count as bonded within 1.22 times the sum of their covalent radii plus 0.1 Å, and hollows of different stacking aren't told apart.", "search": "The learned potential PET-MAD began 18 scans and 40 guesses with the bonds half made, and refined the lowest, which it also tried at 24 other places. Another learned potential climbed from 32 copies of the lowest tops. DFT tried 3 of the lowest paths, and a lower one may exist. Moves between sites and conformers are taken to be faster than the step. One calculator jumped between all these structures, which is the likely cause of any warning on its trajectory's energy.", "known_errors": ["Against 15 barriers of small molecules on Ru, Rh, Ir and NiAl, derived from measurements (three are those of functionals that match molecular beams, one of them RPBE), the mean absolute error was 0.41 eV (46% of the mean size) in rev-vdW-DF2, 0.50 (55%) in r²SCAN+rVV10, 0.35 (39%) in optB88-vdW and 0.16 (18%) in RPBE. On average rev-vdW-DF2 put the 7 from the gas 0.56 eV (77%) too low, the 5 splittings on the surface 0.29 eV (31%) too low and the 3 recombinations 0.28 eV (22%) too high. In rev-vdW-DF2, 29 differences between them of over 0.2 eV (0.87 on average) were 58% off, and 86% had the right sign. So rev-vdW-DF2 missed our pass mark (0.2 eV and 25%, with differences under 50% off and 85% right in sign). RPBE met it. Trends between faces are barely tested. No measured case had a halogen, a precursor or a large ligand, or was on Mo or a silicide.", "A random 162 steps were searched again on PET-MAD alone, about three times as hard and from another seed. In rev-vdW-DF2 its top was over 0.1 eV lower (about 14% of a typical barrier) in 24, and that much higher in 11. Only 10 of the lower ones were converged saddles that lead to the products, and those were at most 0.5 eV lower.", "As a test of the program alone, VASP made r²SCAN+rVV10 single points on the same structures for 1099 steps of smaller fragments without spin. Its barriers differed from our DFT code's by a mean 0.004 eV (0.6% of their mean size), and by at most 0.03."], "outcome": "The top is a saddle that was converged on DFT's forces, with a negative curvature along its mode. DFT relaxations from its two sides gave the structures before and after it. Those could stop at 0.05 eV/Å, so either may be a shelf and no true minimum.", "top_above_the_reactants_eV": {"rev-vdW-DF2": 1.23, "r²SCAN+rVV10": 1.26, "optB88-vdW": 1.31, "RPBE": 1.42, "range": "0.19 eV, 15% of their mean size (0.08 eV without RPBE)"}, "top_above_the_free_molecule_eV": {"rev-vdW-DF2": 0.08, "r²SCAN+rVV10": 0.02, "optB88-vdW": 0.12, "RPBE": 0.96, "range": "0.94 eV, 319% of their mean size (0.10 eV without RPBE)", "signs": "too near zero to tell"}, "reaction_energy_eV": {"rev-vdW-DF2": 0.04, "r²SCAN+rVV10": -0.02, "optB88-vdW": 0.09, "RPBE": 0.25, "range": "0.27 eV, of values near zero (0.11 eV without RPBE)", "signs": "too near zero to tell"}, "rates": {"about": "By transition-state theory, at kT/h over the highest in free energy of the top and the two sides, with no tunnelling, diffusion or count of equivalent paths. Where two fragments meet, a constant is per site, and is to be multiplied by both coverages. The adsorbate's atoms vibrate harmonically on a rigid slab, with imaginary modes and those under 50 cm⁻¹ raised to that, which understates the entropy of what is loosely bound.", "°C": [200, 300, 400], "forward": {"rev-vdW-DF2_zero_point_change_to_the_top_eV": -0.21, "rev-vdW-DF2_prefactor_over_the_top_at_300_°C_per_s": "5.2e+12", "log10_rate_constant_per_s": {"rev-vdW-DF2": [1.7, 3.7, 5.1], "r²SCAN+rVV10": [1.4, 3.5, 4.9], "optB88-vdW": [1.0, 3.1, 4.6], "RPBE": [-0.3, 2.1, 3.7], "range": [2.0, 1.6, 1.4], "range_without_RPBE": [0.7, 0.6, 0.5]}}, "backward": {"rev-vdW-DF2_zero_point_change_to_the_top_eV": -0.04, "rev-vdW-DF2_prefactor_over_the_top_at_300_°C_per_s": "2.9e+13", "log10_rate_constant_per_s": {"rev-vdW-DF2": [1.1, 3.3, 4.9], "r²SCAN+rVV10": [0.1, 2.5, 4.2], "optB88-vdW": [0.9, 3.1, 4.7], "RPBE": [1.3, 3.5, 5.1], "range": [1.2, 1.0, 0.9], "range_without_RPBE": [1.0, 0.8, 0.7]}}, "from_the_gas": {"about": "Of an ideal gas that is trapped at every collision, and then either leaves or takes this step, on 15 sites a nm².", "collisions_per_site_and_s_at_10_Pa": [14000.0, 13000.0, 12000.0], "log10_chance_per_collision": {"rev-vdW-DF2": [-3.5, -3.5, -3.4], "r²SCAN+rVV10": [-2.9, -2.9, -2.9], "optB88-vdW": [-3.9, -3.8, -3.7], "RPBE": [-12.9, -11.2, -10.0], "range": [10.0, 8.3, 7.1], "range_without_RPBE": [1.0, 0.9, 0.8]}}}, "in_rev-vdW-DF2": {"apart": {"CH3NH2*": "N to 1 Ni", "CH3NH*": "N to 2 Ni", "H*": "H to 3 Ni"}, "along_the_path": {"before": {"eV_against_the_top_on_the_structures_mesh": -1.23, "parting_N5–H7_Å": 1.03, "bonded": "N to 1 Ni"}, "top": {"eV_against_the_top_on_the_structures_mesh": 0.0, "parting_N5–H7_Å": 1.47, "bonded": "N to 2 Ni; H to 1 Ni"}, "after": {"eV_against_the_top_on_the_structures_mesh": -1.15, "parting_N5–H7_Å": 2.81, "bonded": "N to 2 Ni; H to 3 Ni"}}, "at_the_top": {"bonds_to_the_slab_Å": {"N5–Ni(s)": [2.02, 2.02], "H7–Ni(s)": [1.55]}, "own_bonds_Å": {"C1–H2": 1.1, "C1–H3": 1.1, "C1–H4": 1.1, "C1–N5": 1.48, "N5–H6": 1.03}, "bader_charge_e": -0.13, "bader_charges_e": {"C1": 0.3, "H2": 0.03, "H3": 0.03, "H4": 0.02, "N5": -0.95, "H6": 0.36, "H7": 0.08}, "work_function_eV": {"clean": 5.33, "with_it": 4.4}, "d_band_centre_of_the_bonded_atoms_when_clean_eV": -1.46, "moment_of_the_cell_μB": {"clean": 41.45, "with_it": 41.01}, "largest_move_of_a_slab_atom_Å": 0.14, "wavenumbers_cm-1": "1175i 82 112 144 183 240 374 459 920 968 1061 1079 1312 1384 1419 1431 1684 2919 2989 3005 3290", "structure_Å": "C1 0.00 0.00 2.80; H2 0.72 -0.72 2.39; H3 0.56 0.81 3.29; H4 -0.63 -0.52 3.54; N5 -0.82 0.57 1.71; H6 -1.47 1.27 2.11; H7 -1.98 -0.28 1.43; Ni(s) -1.26 -0.56 0.09; Ni(s) -0.02 1.56 0.13"}}, "notes": ["No barrier was sought between the gas and its adsorbed state."], "run_times": ["a search for a fragment's poses with the learned potential PET-MAD (71 atoms): 163 s on 16 vCPUs (AMD EPYC).", "a search for a step's saddles with the learned potential PET-MAD (71 atoms): 728 s on 16 vCPUs (Intel Xeon).", "rev-vdW-DF2 search for a saddle and its ends in our DFT code, with the learned potential PET-MAD choosing the steps (71 atoms): 957 s on 16 vCPUs (AMD EPYC).", "rev-vdW-DF2 relaxation of a slab in our DFT code (64 atoms): 78 s on 16 vCPUs (AMD EPYC).", "rev-vdW-DF2 single point on a slab in our DFT code, with a search for lower electronic states, 3 runs (64 to 71 atoms): 145 to 324 s each on 16 vCPUs (AMD EPYC, Intel Xeon).", "r²SCAN+rVV10 single point on a slab in our DFT code, with a search for lower electronic states, 2 runs (64 to 71 atoms): 550 to 733 s each on 16 vCPUs (Intel Xeon).", "optB88-vdW single point on a slab in our DFT code, with a search for lower electronic states, 2 runs (64 to 71 atoms): 158 to 480 s each on 16 vCPUs (AMD EPYC, Intel Xeon).", "RPBE single point on a slab in our DFT code, with a search for lower electronic states, 2 runs (64 to 71 atoms): 316 to 596 s each on 16 vCPUs (Intel Xeon).", "searches for saddles and their ends with a learned potential, and not DFT (71 atoms): 5 s on one shared H100.", "rev-vdW-DF2 force constants of an adsorbate by finite differences in our DFT code, 2 runs (71 atoms): 364 to 898 s each on 16 vCPUs (AMD EPYC, Intel Xeon)."]}